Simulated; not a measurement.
{"formula": "PtSi3As2", "space_group": "P1", "property": "large polarons", "method": {"name": "r²SCAN, by Fröhlich's model and Feynman's solution of it, from the band masses, the Born charges and the vibrations at Γ", "program": "dft", "known_error": "In our tests on six simple semiconductors and halides, the electrons' coupling lay within 20% of the value that follows from measurements in five (listed by Devreese, arXiv:cond-mat/0004497) and was half of it in CuCl (whose measured phonon we took from memory), and holes, edges of d or f bands and compounds of Pb, Bi or Po weren't tested."}, "notes": ["Spin–orbit coupling is left out. Where an edge is made of the levels of Pt or As, other than s levels, it can change that carrier's mass severalfold, and the other values change with the mass.", "Masses are in electron masses, at the polar phonons' energy from each band edge, and α is the Fröhlich coupling. The model leaves out short-range forces, which can trap a carrier whatever its α.", "Here k is in the reciprocal vectors of the cell that is given."], "caution": "Some of these results are doubtful; see the notes after them.", "values": {"electron_frohlich_coupling": 0.051, "electron_polaron_binding_meV": 1.9, "electron_polaron_mass_m_e": 0.23, "hole_frohlich_coupling": 0.056, "hole_polaron_binding_meV": 2.1, "hole_polaron_mass_m_e": 0.3, "mean_longitudinal_polar_phonon_meV": 37}, "structure": {"cell": {"a": 4.981, "b": 5.672, "c": 8.334, "alpha": 91.86, "beta": 93.25, "gamma": 108.06}, "sites": [["Pt", "1a", 0, 0, 0], ["Pt", "1a", 0.1417, 0.277, 0.428], ["Si", "1a", 0.1945, 0.7468, 0.8361], ["Si", "1a", 0.3239, 0.0518, 0.2341], ["Si", "1a", 0.4845, 0.312, 0.6563], ["Si", "1a", 0.7251, 0.6182, 0.102], ["Si", "1a", 0.8125, 0.2491, 0.1872], ["Si", "1a", 0.8188, 0.9044, 0.5021], ["As", "1a", 0.3373, 0.4081, 0.9124], ["As", "1a", 0.4394, 0.6853, 0.3144], ["As", "1a", 0.6402, 0.9866, 0.7515], ["As", "1a", 0.9402, 0.5613, 0.5942]], "relaxed_in": "r²SCAN", "starting_structure": "a calculated one from the Alexandria database"}, "ground_state": {"method": "r²SCAN", "program": "dft", "energy_above_hull_meV_per_atom": 0, "magnetic_order": "none"}, "notes_on_the_results": {"notes": ["ε∞ is 18.81 and ε₀ is 20.7, and 1/ε∞ − 1/ε₀, as a mean over directions, is 0.00484. The longitudinal polar modes that screen most lie between 19 and 54 meV.", "Electrons, at Γ: the conductivity mass is 0.23, and α uses ⟨√m⟩² = 0.28. Summed over the polar modes, α is 0.05, and with a mean phonon of 37 meV the length √(ħ/2mω) is 19.3 Å. The polaron is bound by 1.9 meV, and its mass is 0.23. With the band's anisotropy, the coupling is taken to add to the polaron's mass as α = 0.06 would in a round band. By direction and band, the masses run from about 0.12 to 1.3 or more, so one mass stands for them only roughly. Another valley at a point near k = (0.35, 0.03, −0.33), 0.14 eV further from the gap, is left out.", "Holes, at a point near k = (0.39, −0.62, 0.19): the conductivity mass is 0.29, and α uses ⟨√m⟩² = 0.35. Summed over the polar modes, α is 0.06, and with a mean phonon of 37 meV the length √(ħ/2mω) is 17.3 Å. The polaron is bound by 2.1 meV, and its mass is 0.30. With the band's anisotropy, the coupling is taken to add to the polaron's mass as α = 0.07 would in a round band. By direction and band, the masses run from about 0.14 to 0.75 or more, so one mass stands for them only roughly. Another valley at a point near k = (0.35, 0.13, 0.41), 0.06 eV further from the gap, is left out.", "With so narrow a calculated gap, ε∞ and a light band's mass can be far off, and the polarons' values with them.", "The remaining notes are on the crystal's structure and ground state.", "At its size, the gap in r²SCAN is typically 20 to 40% too narrow, by our tests, and can be under half the real one."]}, "run_times": {"this_property": ["r²SCAN DFPT Γ-point phonons, permittivity and Born charges with their ground state (12 atoms, 120 k-points, further k-points of its own for the field's response): 4.0 min on 16 vCPUs (AMD EPYC).", "r²SCAN single point with band energies, 9 runs (12 atoms, 120 k-points): from 7 s (bands at 1 k-point) to 27 s (bands at 393 k-points) on 16 vCPUs, summing to 1.9 min.", "Together these used 94 vCPU-minutes."]}}